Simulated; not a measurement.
{"material": "amorphous Si₄₅Al₄₂Hf₁₃ oxide", "nominal_atomic_percent": {"Al": 15.05, "Hf": 4.66, "O": 64.16, "Si": 16.13}, "how_its_cells_were_made": "The learned potential PET-MAD-S 1.6 cooled 6 melts of about 100 atoms (starting temperature 3500 to 4200 K) at 77 to 93 K/ps, with its pressure corrected to DFT's, to 45% of their starting temperature, and then to 300 K in a few ps. VASP, in r²SCAN+rVV10 without spin, then relaxed each glass's atoms and volume at 0 K. Springs kept the hot anions from pairing. So fast a quench leaves more disorder than a real glass has, and the composition may really crystallise or unmix.", "cell": "Number 6 of 6. One cell's values scatter about the glass's.", "atoms_in_the_cell": {"Al": 16, "Hf": 5, "O": 66, "Si": 16}, "structure": {"method": "A learned potential's quench, last relaxed in r²SCAN+rVV10 by our DFT code.", "cubic_cell_side_angstrom": 10.935, "positions_angstrom": {"Al": [[9.31, 1.34, 0.83], [9.01, 5.75, 3.11], [9.65, 3.67, 5.77], [10.35, 1.09, 4.06], [2.6, 3.35, 0.88], [5.02, 8.63, 1.44], [9.06, 8.26, 8.7], [1.66, 7.56, 6.26], [4.24, 1.51, 6.5], [6.23, 3.97, 7.13], [3.83, 6.2, 10.9], [9.41, 7.09, 5.79], [10.59, 3.46, 2.76], [6.83, 1.55, 2.12], [4.04, 3.76, 8.9], [6.85, 6.51, 0.21]], "Hf": [[1.23, 6.16, 1.56], [4.47, 0.93, 10.77], [4.18, 9.15, 6.76], [7.26, 1.2, 5.17], [10.64, 8.45, 3.61]], "O": [[8.22, 0.02, 0.74], [3.16, 6.03, 3.1], [4.46, 5.52, 9.36], [9.23, 3.61, 7.72], [8.48, 8.05, 6.92], [7.55, 0.18, 3.11], [0.11, 7.76, 5.52], [7.34, 5.32, 3.47], [2.1, 8.59, 9.51], [6.88, 3.61, 8.72], [1.37, 10.06, 0.61], [5.9, 5.69, 7.19], [1.9, 6.0, 6.91], [10.63, 8.97, 8.32], [5.2, 6.99, 0.74], [9.05, 3.83, 10.19], [5.33, 1.06, 1.48], [10.7, 1.25, 10.8], [9.93, 1.78, 2.45], [7.2, 3.68, 5.68], [2.6, 1.79, 5.95], [9.29, 4.42, 1.77], [9.84, 4.34, 4.15], [2.52, 4.13, 4.65], [7.67, 9.91, 8.19], [1.63, 8.01, 3.01], [2.72, 7.49, 0.7], [0.25, 4.99, 8.62], [6.89, 2.65, 3.47], [0.74, 2.31, 4.08], [8.91, 7.34, 4.18], [4.14, 2.89, 10.41], [5.32, 1.2, 5.17], [8.14, 10.35, 5.54], [9.32, 1.94, 5.27], [3.11, 7.86, 5.22], [10.93, 7.33, 0.47], [4.26, 8.53, 2.98], [8.34, 6.78, 1.15], [0.66, 3.64, 6.34], [9.3, 8.99, 2.0], [1.99, 9.1, 7.1], [3.66, 3.51, 2.27], [3.97, 9.69, 0.31], [9.6, 5.5, 6.47], [2.43, 3.74, 8.33], [6.66, 9.04, 1.63], [9.1, 6.46, 8.88], [4.74, 3.03, 7.4], [4.49, 7.82, 8.15], [5.95, 0.52, 9.58], [6.84, 4.8, 0.47], [6.04, 8.94, 6.18], [4.16, 0.0, 7.42], [10.67, 6.39, 2.82], [2.32, 1.54, 0.34], [6.63, 7.02, 9.47], [8.42, 1.42, 9.25], [2.6, 5.05, 0.28], [5.05, 4.47, 4.32], [1.02, 4.02, 1.78], [7.0, 1.27, 7.18], [10.7, 10.35, 4.02], [1.4, 0.06, 9.11], [7.85, 2.44, 0.94], [8.85, 8.69, 10.36]], "Si": [[8.2, 4.02, 0.66], [9.43, 7.89, 0.66], [3.64, 4.47, 3.54], [1.15, 0.54, 10.68], [1.4, 4.63, 7.55], [7.21, 0.52, 8.58], [1.19, 9.48, 8.49], [2.48, 8.98, 0.08], [5.47, 6.56, 8.46], [7.52, 9.35, 6.6], [9.7, 5.24, 8.11], [8.33, 3.01, 8.97], [7.9, 9.97, 1.95], [3.11, 7.64, 3.59], [6.63, 4.11, 4.16], [1.71, 2.87, 5.25]]}}, "density": {"method": "The volume that VASP's r²SCAN+rVV10 gave after the learned potential's quench.", "known_error": "It was 4% from the measured density (root mean square) in 45 oxide glasses and dense films.", "g_per_cm3": 3.59}, "thermal_conductivity": {"method": "Calculated by the harmonic theory of Allen and Feldman, in r²SCAN+rVV10 without spin, by our plane-wave PAW DFT code. That relaxed the cell's atoms again at its volume, to 0.003 eV/Å, and found its force constants by perturbation theory, at 500 eV and Γ. They were interpolated to 4×4×4 wavevectors, with the long-ranged forces of the Born charges. A mode's diffusivity sums its couplings to the others by the heat flux, and we gave that sum's delta function a Gaussian's standard deviation of 1.4 meV, which is four spacings of the lower half of the modes. The modes have Bose–Einstein statistics, and the structure is frozen at every temperature. Anharmonicity, the long free paths of sound waves, any electrons' heat and a film's interfaces are left out.", "known_error": "It usually reads low, and it failed its check on films. For about 55 bulk oxide glasses at room temperature, it gave a median 0.8 of the measured value, and 0.65 to 1.1 for eight in ten. About a quarter of those were measured as diffusivities, which we multiplied by our own heat capacities. For 19 oxide and nitride films the median was 0.8 too, but that range was 0.5 to 1.6, and it predicted the changes between one laboratory's films no better than assuming none. In–Zn and In–Ga–Zn oxides read 0.45 to 0.75, and no oxide of Hf or Zr could be checked. Other temperatures are nearly unchecked, and the cold values can be much lower still, as Si₃N₄'s was at 100 K.", "at_300_k_w_per_m_k": 0.856, "along_x_y_and_z_at_300_k_w_per_m_k": [0.88, 0.922, 0.765], "by_temperature_w_per_m_k": {"100 K": 0.397, "150 K": 0.57, "200 K": 0.695, "250 K": 0.787, "300 K": 0.856, "400 K": 0.948, "500 K": 1.0, "600 K": 1.04}}, "dielectric_response": {"method": "Perturbation theory in r²SCAN+rVV10 by our DFT code, on a shifted 2×2×2 mesh, with the ions' part from the harmonic modes at Γ. One soft mode can dominate that part in a cell.", "known_error": "These weren't themselves checked against measurements. In 356 oxide cells both constants were a median 2% above those of a method in VASP, whose static constant erred by about 25% against measured oxides. That one was 1.6 to 1.8 times too high for five of nine films with much La or Zr, and only 0.4 to 0.6 of the four highest measured constants, those of Nb₂O₅, SrTa₂O₆, LaLuO₃ and a bismuth borate.", "electronic_dielectric_constant": 2.68, "static_dielectric_constant": 7.87, "mean_born_charges_e": {"Al": 2.85, "Hf": 4.28, "O": -1.79, "Si": 3.21}}, "run_times": ["r²SCAN+rVV10 relaxation, perturbation theory with a field and Allen–Feldman sums in our DFT code (103 atoms): 447 s on 16 vCPUs (AMD EPYC)."]}